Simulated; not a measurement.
{"material": "amorphous Al₀.₈Ca₀.₂O₁.₄ on GaP", "family": "amorphous insulators on silicon, germanium and other cubic channels", "design": {"channel": "GaP", "host": "Al", "guest": "Ca", "share": 0.2, "nitrogen": 0}, "what": "one periodic stack of amorphous Al₀.₈Ca₀.₂O₁.₄ and GaP(001), with two interfaces", "formula": "Al48Ca12Ga48O96P40", "method": "A stack is periodic, with two abrupt interfaces on GaP(001), and has no native oxide, interlayer, hydrogen or fixed charge. Both of the channel's faces end in Ga. The insulator has just enough extra anions to take the electrons of the faces' cut bonds. The insulator was melted and quenched between the faces by the learned potential PET-MAD, with every mass set to 25 u, under restraints that keep the channel whole, its back bonds free of anions, the anions apart and the film unpolarised. Then r²SCAN relaxed it for up to about eight steps at one k-point, with the channel's inner planes held, and lined up the two sides by the potentials at their atoms. The insulator's edges are medians over 6 cells of the glass alone, which PET-MAD quenched and r²SCAN relaxed. They are from PBE0 with 1/ε∞ of exact exchange, in one snapshot of PET-MAD's zero-point and 300 K vibrations. The channel's edges are HSE06's at r²SCAN's lattice, with the valence edge raised as spin–orbit coupling raises r²SCAN's. The code is our DFT code, but for the channel's lattice and spin–orbit shift and the glass's ε∞, which are VASP's.", "check_against_measurements": {"summary": "This method failed its check, against internal photoemission from one group on 12 channels and photoemission from seven groups on silicon. Between channels, a change in the insulator's conduction edge over the channel's valence edge was 0.68 eV off (root mean square), where 0.5 was allowed and predicting no change gives 0.70. A change of insulator was 0.69 eV off for electrons, against 0.64, and 0.87 for holes, against 0.92. Without silica, both were about twice as far off as predicting no change. Against internal photoemission, the conduction edges of insulators other than silica lay 0.5 eV too low on silicon, on average, and 0.5 eV too high on germanium. Barriers for holes were 0.7 eV too high on average, and Al₂O₃'s and HfO₂'s on silicon 0.9 to 2.3 eV too high. Nine of the alloy channels weren't compared, SiGe among them. The channel's gap, which the barrier for electrons subtracts, is unchecked, as are the density, the permittivity and the bonds.", "properties": {}}, "caveats": ["The potential feels no long-range field, and it sets where the ions near the interface end up, and so the interface's dipole. Melting eight pairs again in r²SCAN moved their mean barriers by up to 0.7 eV, and the standard errors leave that out.", "A stack has a gap if r²SCAN gives it over 0.3 eV at its one k-point. The others are averaged in, and the mean is unsound if they are the majority.", "By our own rule, a cell is partly crystallised if its cations' strongest Bragg peak is over half a perfect crystal's. Glassy ones have 0.15 to 0.4 of it, and some lie between.", "The hybrid's gaps of these glasses can miss those of real films by about 2 eV either way. Silica's is 9.9 eV against a measured 8.9 (Afanas'ev and Stesmans, 2000)."], "against_photoemission": "This very pair wasn't compared. In the check's Al₂O₃ on GaP, the insulator's conduction edge over the channel's valence edge is 0.21 eV below one group's measured value, and the barrier for holes is 1.27 eV above what follows from that group's gap of the insulator. This design may miss by another amount.", "this_stack": {"electron_barrier_ev": 1.704, "hole_barrier_ev": 3.045, "r2scan_gap_at_one_k_point_ev": 2.118}, "mean_of_all_stacks": {"electron_barrier_ev": 1.882, "hole_barrier_ev": 2.866, "percent_with_a_gap": 100.0}, "partly_crystallised": false, "strongest_bragg_peak_of_the_cations": 0.164, "mean_atom_of_the_channel_faces": {"bonds_to_insulator_anions": 1.938, "bonds_to_insulator_cations": 0.125, "bonds_along_the_face": 0.0, "share_with_under_four_bonds": 0.062}, "largest_force_left_ev_angstrom": 0.088, "quench_ps": 13.8, "structure_from_learned_potential": {"lattice_angstrom": [[10.9, 0.0, 0.0], [0.0, 10.9, 0.0], [0.0, 0.0, 32.334]], "sites_fractional": [["Ga", 0.9825, 0.9824, 0.4124], ["Ga", 0.3177, 0.273, 0.4317], ["Ga", 0.9642, 0.455, 0.4294], ["Ga", 0.2662, 0.7907, 0.4275], ["Ga", 0.4981, 0.0146, 0.4142], ["Ga", 0.7224, 0.2329, 0.4112], ["Ga", 0.5066, 0.5088, 0.4211], ["Ga", 0.7263, 0.7373, 0.4196], ["P", 0.1314, 0.3675, 0.3903], ["P", 0.3721, 0.1381, 0.3759], ["P", 0.1319, 0.878, 0.3778], ["P", 0.3689, 0.6373, 0.3849], ["P", 0.6222, 0.3843, 0.3751], ["P", 0.8691, 0.1191, 0.3755], ["P", 0.6188, 0.8729, 0.3776], ["P", 0.8771, 0.6193, 0.385], ["Ga", 0.0081, 0.2535, 0.3397], ["Ga", 0.2516, 0.0063, 0.3358], ["Ga", 0.9996, 0.7453, 0.3386], ["Ga", 0.244, 0.5008, 0.3425], ["Ga", 0.5014, 0.2544, 0.335], ["Ga", 0.745, 0.9931, 0.3348], ["Ga", 0.4937, 0.7466, 0.3372], ["Ga", 0.7552, 0.5044, 0.3369], ["P", 0.125, 0.125, 0.295], ["P", 0.375, 0.375, 0.295], ["P", 0.125, 0.625, 0.295], ["P", 0.375, 0.875, 0.295], ["P", 0.625, 0.125, 0.295], ["P", 0.875, 0.375, 0.295], ["P", 0.625, 0.625, 0.295], ["P", 0.875, 0.875, 0.295], ["Ga", 0.0, 0.0, 0.2528], ["Ga", 0.25, 0.25, 0.2528], ["Ga", 0.0, 0.5, 0.2528], ["Ga", 0.25, 0.75, 0.2528], ["Ga", 0.5, 0.0, 0.2528], ["Ga", 0.75, 0.25, 0.2528], ["Ga", 0.5, 0.5, 0.2528], ["Ga", 0.75, 0.75, 0.2528], ["P", 0.125, 0.375, 0.2107], ["P", 0.375, 0.125, 0.2107], ["P", 0.125, 0.875, 0.2107], ["P", 0.375, 0.625, 0.2107], ["P", 0.625, 0.375, 0.2107], ["P", 0.875, 0.125, 0.2107], ["P", 0.625, 0.875, 0.2107], ["P", 0.875, 0.625, 0.2107], ["Ga", 0.0, 0.25, 0.1686], ["Ga", 0.25, 0.0, 0.1686], ["Ga", 0.0, 0.75, 0.1686], ["Ga", 0.25, 0.5, 0.1686], ["Ga", 0.5, 0.25, 0.1686], ["Ga", 0.75, 0.0, 0.1686], ["Ga", 0.5, 0.75, 0.1686], ["Ga", 0.75, 0.5, 0.1686], ["P", 0.125, 0.125, 0.1264], ["P", 0.375, 0.375, 0.1264], ["P", 0.125, 0.625, 0.1264], ["P", 0.375, 0.875, 0.1264], ["P", 0.625, 0.125, 0.1264], ["P", 0.875, 0.375, 0.1264], ["P", 0.625, 0.625, 0.1264], ["P", 0.875, 0.875, 0.1264], ["Ga", 0.0067, 0.9955, 0.0844], ["Ga", 0.2542, 0.2478, 0.0833], ["Ga", 0.0117, 0.4969, 0.0808], ["Ga", 0.2533, 0.7424, 0.084], ["Ga", 0.5053, 0.9952, 0.0851], ["Ga", 0.7501, 0.2498, 0.0854], ["Ga", 0.503, 0.4956, 0.0818], ["Ga", 0.7549, 0.7456, 0.0841], ["P", 0.1526, 0.3788, 0.037], ["P", 0.3716, 0.1071, 0.0429], ["P", 0.1242, 0.8591, 0.0423], ["P", 0.3853, 0.6302, 0.0378], ["P", 0.6209, 0.3569, 0.039], ["P", 0.8899, 0.1364, 0.0461], ["P", 0.6395, 0.8785, 0.0429], ["P", 0.8772, 0.624, 0.0389], ["Ga", 0.0088, 0.2622, 0.0009], ["Ga", 0.2685, 0.9562, 0.0003], ["Ga", 0.9849, 0.7623, 0.9941], ["Ga", 0.2995, 0.4984, 0.9874], ["Ga", 0.5174, 0.1891, 0.9991], ["Ga", 0.7731, 0.0086, 0.0057], ["Ga", 0.5009, 0.7778, 0.9991], ["Ga", 0.7738, 0.4673, 0.0041], ["O", 0.9836, 0.599, 0.8627], ["Al", 0.8019, 0.9485, 0.5025], ["O", 0.4667, 0.008, 0.6469], ["O", 0.3025, 0.661, 0.7322], ["Al", 0.3725, 0.7524, 0.7724], ["Al", 0.1505, 0.6003, 0.7428], ["O", 0.6011, 0.1357, 0.4364], ["O", 0.9467, 0.1603, 0.7637], ["O", 0.8088, 0.8007, 0.8764], ["Ca", 0.5765, 0.1944, 0.505], ["O", 0.5413, 0.7343, 0.6503], ["Al", 0.5761, 0.5768, 0.8134], ["O", 0.8403, 0.6824, 0.7231], ["O", 0.6908, 0.862, 0.762], ["O", 0.3402, 0.1243, 0.7102], ["Al", 0.6539, 0.6878, 0.4963], ["O", 0.658, 0.1076, 0.9736], ["Al", 0.025, 0.997, 0.9501], ["Al", 0.8627, 0.4896, 0.5252], ["Al", 0.2502, 0.0135, 0.6772], ["O", 0.6054, 0.0745, 0.7153], ["Al", 0.6785, 0.0739, 0.8367], ["O", 0.4443, 0.6729, 0.8171], ["O", 0.1827, 0.9723, 0.9514], ["Al", 0.8391, 0.8136, 0.7574], ["O", 0.5662, 0.08, 0.7979], ["Al", 0.2396, 0.4836, 0.8894], ["O", 0.1594, 0.7521, 0.4704], ["O", 0.9601, 0.0176, 0.9012], ["O", 0.8202, 0.2224, 0.9157], ["Al", 0.663, 0.4175, 0.8678], ["Al", 0.8469, 0.4824, 0.6162], ["Ca", 0.4074, 0.1161, 0.5894], ["O", 0.7493, 0.6111, 0.6164], ["O", 0.6008, 0.3036, 0.9023], ["O", 0.9501, 0.9214, 0.4621], ["Al", 0.8544, 0.6852, 0.8414], ["Al", 0.0279, 0.4118, 0.6845], ["O", 0.2296, 0.0794, 0.6293], ["O", 0.3655, 0.3782, 0.8802], ["O", 0.2121, 0.4804, 0.9419], ["O", 0.2973, 0.8546, 0.6685], ["O", 0.8524, 0.3211, 0.4404], ["Ca", 0.1306, 0.3685, 0.5418], ["Al", 0.0252, 0.3161, 0.7588], ["Ca", 0.3472, 0.0201, 0.9097], ["O", 0.5853, 0.7076, 0.9563], ["O", 0.5841, 0.413, 0.8211], ["O", 0.0408, 0.1767, 0.5781], ["Al", 0.0808, 0.7018, 0.893], ["O", 0.1712, 0.2305, 0.773], ["Al", 0.3198, 0.2543, 0.7459], ["O", 0.0414, 0.7258, 0.9437], ["O", 0.3185, 0.1756, 0.4773], ["O", 0.4025, 0.2749, 0.794], ["O", 0.9429, 0.9644, 0.5361], ["O", 0.2665, 0.8123, 0.8094], ["O", 0.4329, 0.1991, 0.9488], ["Al", 0.2546, 0.7009, 0.6781], ["Al", 0.2969, 0.2999, 0.8374], ["O", 0.9427, 0.4812, 0.5723], ["Ca", 0.3376, 0.4061, 0.6457], ["O", 0.6056, 0.5119, 0.6833], ["Al", 0.9772, 0.1872, 0.9026], ["Al", 0.5881, 0.5604, 0.9369], ["O", 0.5183, 0.7292, 0.5199], ["Al", 0.3217, 0.021, 0.4905], ["O", 0.7382, 0.6162, 0.8128], ["O", 0.9919, 0.5104, 0.485], ["O", 0.5905, 0.5619, 0.8822], ["O", 0.0069, 0.3533, 0.9025], ["Ca", 0.6139, 0.8288, 0.9], ["O", 0.5629, 0.5635, 0.7584], ["O", 0.0254, 0.2074, 0.4972], ["Ca", 0.7598, 0.213, 0.694], ["O", 0.4242, 0.3915, 0.4497], ["O", 0.7344, 0.8163, 0.4712], ["Al", 0.0999, 0.8109, 0.8078], ["Al", 0.5757, 0.9717, 0.7561], ["Al", 0.5764, 0.2661, 0.7933], ["O", 0.235, 0.6466, 0.8793], ["Al", 0.5301, 0.4398, 0.7243], ["O", 0.2201, 0.549, 0.5293], ["O", 0.4607, 0.86, 0.7468], ["O", 0.6312, 0.0452, 0.8873], ["O", 0.7601, 0.3445, 0.6246], ["Al", 0.4541, 0.3366, 0.923], ["O", 0.9177, 0.8044, 0.8053], ["O", 0.7295, 0.487, 0.9485], ["O", 0.0327, 0.1609, 0.9559], ["O", 0.4632, 0.4661, 0.956], ["O", 0.5936, 0.2179, 0.5731], ["Ca", 0.8508, 0.761, 0.577], ["O", 0.522, 0.4766, 0.6043], ["Al", 0.5307, 0.876, 0.5431], ["Al", 0.6001, 0.5879, 0.6358], ["O", 0.3807, 0.3777, 0.7174], ["O", 0.6294, 0.3225, 0.7445], ["O", 0.1678, 0.4113, 0.845], ["O", 0.9329, 0.8125, 0.6477], ["Ca", 0.8172, 0.1653, 0.5876], ["O", 0.42, 0.8511, 0.8823], ["O", 0.9442, 0.5276, 0.6587], ["O", 0.4541, 0.0118, 0.5227], ["Al", 0.9441, 0.9576, 0.6716], ["O", 0.9153, 0.3439, 0.7164], ["Al", 0.0559, 0.8649, 0.5017], ["O", 0.0173, 0.7352, 0.5312], ["Ca", 0.7864, 0.4857, 0.7577], ["O", 0.6949, 0.9047, 0.5445], ["Al", 0.021, 0.0264, 0.7459], ["O", 0.623, 0.6157, 0.4463], ["O", 0.2993, 0.6078, 0.638], ["O", 0.7656, 0.6141, 0.5243], ["O", 0.0131, 0.1774, 0.8459], ["O", 0.1202, 0.3217, 0.6541], ["O", 0.8008, 0.3419, 0.5217], ["O", 0.8314, 0.0286, 0.829], ["O", 0.9392, 0.3679, 0.8028], ["O", 0.7779, 0.1081, 0.4947], ["O", 0.1004, 0.9793, 0.7906], ["O", 0.2707, 0.2893, 0.5876], ["Al", 0.6728, 0.1638, 0.9213], ["Ca", 0.3744, 0.6298, 0.5686], ["Al", 0.1399, 0.1185, 0.8173], ["Al", 0.8799, 0.1909, 0.8137], ["O", 0.1113, 0.4455, 0.7326], ["O", 0.9095, 0.9267, 0.7263], ["Al", 0.871, 0.2393, 0.4885], ["O", 0.4077, 0.8976, 0.9753], ["O", 0.5197, 0.2554, 0.6535], ["O", 0.0905, 0.6661, 0.7848], ["Al", 0.598, 0.3305, 0.6119], ["Al", 0.9437, 0.6816, 0.6796], ["Ca", 0.6109, 0.7188, 0.7161], ["Al", 0.9903, 0.4312, 0.8533], ["Al", 0.0514, 0.0885, 0.5326], ["O", 0.7221, 0.229, 0.8228], ["O", 0.8193, 0.4345, 0.8729], ["Al", 0.1536, 0.2123, 0.6157], ["O", 0.4286, 0.8455, 0.5842], ["O", 0.0955, 0.0141, 0.697], ["O", 0.8635, 0.0788, 0.6508], ["Al", 0.9135, 0.9168, 0.8604], ["O", 0.2605, 0.1464, 0.851], ["O", 0.0668, 0.8361, 0.8619], ["O", 0.9068, 0.9202, 0.9798], ["Al", 0.3426, 0.7469, 0.8534], ["Al", 0.8559, 0.3867, 0.9255], ["O", 0.1713, 0.9858, 0.5121], ["Al", 0.1062, 0.6272, 0.5045], ["O", 0.9, 0.3757, 0.9798], ["Al", 0.4405, 0.8534, 0.6376], ["Al", 0.4896, 0.1227, 0.6827], ["O", 0.1001, 0.6763, 0.696], ["O", 0.3657, 0.9252, 0.4466]]}, "structure_after_r2scan": {"lattice_angstrom": [[10.9, 0.0, 0.0], [0.0, 10.9, 0.0], [0.0, 0.0, 32.334]], "sites_fractional": [["Ga", 0.979, 0.9832, 0.4128], ["Ga", 0.3097, 0.2769, 0.4313], ["Ga", 0.9583, 0.4561, 0.4296], ["Ga", 0.2601, 0.7928, 0.4286], ["Ga", 0.4931, 0.0156, 0.4155], ["Ga", 0.7193, 0.231, 0.4115], ["Ga", 0.5034, 0.5091, 0.4216], ["Ga", 0.7227, 0.7389, 0.4202], ["P", 0.129, 0.3705, 0.3906], ["P", 0.3688, 0.1393, 0.3761], ["P", 0.1289, 0.8793, 0.3779], ["P", 0.366, 0.639, 0.3856], ["P", 0.6197, 0.3846, 0.3756], ["P", 0.8667, 0.1194, 0.3753], ["P", 0.6154, 0.8748, 0.3782], ["P", 0.8734, 0.6201, 0.3853], ["Ga", 0.0075, 0.2532, 0.3398], ["Ga", 0.2508, 0.0059, 0.3359], ["Ga", 0.9983, 0.7449, 0.3388], ["Ga", 0.2439, 0.5014, 0.3425], ["Ga", 0.5002, 0.2534, 0.3352], ["Ga", 0.7437, 0.9923, 0.3349], ["Ga", 0.4928, 0.7462, 0.3375], ["Ga", 0.7536, 0.5035, 0.337], ["P", 0.125, 0.125, 0.295], ["P", 0.375, 0.375, 0.295], ["P", 0.125, 0.625, 0.295], ["P", 0.375, 0.875, 0.295], ["P", 0.625, 0.125, 0.295], ["P", 0.875, 0.375, 0.295], ["P", 0.625, 0.625, 0.295], ["P", 0.875, 0.875, 0.295], ["Ga", 0.0, 0.0, 0.2528], ["Ga", 0.25, 0.25, 0.2528], ["Ga", 0.0, 0.5, 0.2528], ["Ga", 0.25, 0.75, 0.2528], ["Ga", 0.5, 0.0, 0.2528], ["Ga", 0.75, 0.25, 0.2528], ["Ga", 0.5, 0.5, 0.2528], ["Ga", 0.75, 0.75, 0.2528], ["P", 0.125, 0.375, 0.2107], ["P", 0.375, 0.125, 0.2107], ["P", 0.125, 0.875, 0.2107], ["P", 0.375, 0.625, 0.2107], ["P", 0.625, 0.375, 0.2107], ["P", 0.875, 0.125, 0.2107], ["P", 0.625, 0.875, 0.2107], ["P", 0.875, 0.625, 0.2107], ["Ga", 0.0, 0.25, 0.1686], ["Ga", 0.25, 0.0, 0.1686], ["Ga", 0.0, 0.75, 0.1686], ["Ga", 0.25, 0.5, 0.1686], ["Ga", 0.5, 0.25, 0.1686], ["Ga", 0.75, 0.0, 0.1686], ["Ga", 0.5, 0.75, 0.1686], ["Ga", 0.75, 0.5, 0.1686], ["P", 0.125, 0.125, 0.1264], ["P", 0.375, 0.375, 0.1264], ["P", 0.125, 0.625, 0.1264], ["P", 0.375, 0.875, 0.1264], ["P", 0.625, 0.125, 0.1264], ["P", 0.875, 0.375, 0.1264], ["P", 0.625, 0.625, 0.1264], ["P", 0.875, 0.875, 0.1264], ["Ga", 0.0046, 0.9971, 0.0843], ["Ga", 0.2524, 0.2493, 0.0834], ["Ga", 0.0099, 0.498, 0.0809], ["Ga", 0.2519, 0.7437, 0.0839], ["Ga", 0.5032, 0.9967, 0.0851], ["Ga", 0.7486, 0.2509, 0.0852], ["Ga", 0.5017, 0.4964, 0.0818], ["Ga", 0.7535, 0.747, 0.0842], ["P", 0.1501, 0.3804, 0.037], ["P", 0.3671, 0.1074, 0.0433], ["P", 0.1202, 0.8596, 0.0424], ["P", 0.3833, 0.6313, 0.0382], ["P", 0.6171, 0.3567, 0.0391], ["P", 0.8882, 0.1382, 0.0457], ["P", 0.6373, 0.8801, 0.0429], ["P", 0.8747, 0.6251, 0.0392], ["Ga", 0.0057, 0.2654, 0.0001], ["Ga", 0.2642, 0.9575, 0.0004], ["Ga", 0.9796, 0.7644, 0.9941], ["Ga", 0.2959, 0.4992, 0.9881], ["Ga", 0.5115, 0.1898, 0.9991], ["Ga", 0.7687, 0.0114, 0.0055], ["Ga", 0.4972, 0.7793, 0.9996], ["Ga", 0.7693, 0.469, 0.0045], ["O", 0.9704, 0.6012, 0.8624], ["Al", 0.7905, 0.9531, 0.5028], ["O", 0.4659, 0.0109, 0.6453], ["O", 0.2903, 0.6653, 0.7323], ["Al", 0.3591, 0.7545, 0.7733], ["Al", 0.1384, 0.6037, 0.7423], ["O", 0.5962, 0.1376, 0.4368], ["O", 0.9326, 0.1632, 0.7634], ["O", 0.7973, 0.8032, 0.8764], ["Ca", 0.5698, 0.2098, 0.5045], ["O", 0.5303, 0.7378, 0.6507], ["Al", 0.5626, 0.5774, 0.8138], ["O", 0.8284, 0.6846, 0.7229], ["O", 0.6781, 0.8658, 0.7625], ["O", 0.3287, 0.1252, 0.7099], ["Al", 0.6431, 0.6943, 0.4963], ["O", 0.6518, 0.1098, 0.9738], ["Al", 0.0201, 0.9999, 0.95], ["Al", 0.8476, 0.4948, 0.5242], ["Al", 0.2358, 0.0162, 0.6779], ["O", 0.5913, 0.079, 0.7162], ["Al", 0.6683, 0.0762, 0.8367], ["O", 0.4312, 0.674, 0.8179], ["O", 0.1773, 0.9731, 0.9518], ["Al", 0.8258, 0.8158, 0.7572], ["O", 0.5545, 0.0835, 0.7985], ["Al", 0.2272, 0.4827, 0.8901], ["O", 0.1506, 0.756, 0.4712], ["O", 0.9518, 0.0198, 0.9016], ["O", 0.813, 0.2241, 0.9168], ["Al", 0.6528, 0.4172, 0.8678], ["Al", 0.8344, 0.4836, 0.616], ["Ca", 0.3983, 0.1224, 0.5894], ["O", 0.7383, 0.613, 0.6168], ["O", 0.5918, 0.3044, 0.9032], ["O", 0.9416, 0.9243, 0.4622], ["Al", 0.8412, 0.6878, 0.841], ["Al", 0.0154, 0.4139, 0.6843], ["O", 0.223, 0.0832, 0.6301], ["O", 0.3542, 0.3774, 0.8812], ["O", 0.2063, 0.4784, 0.9431], ["O", 0.2886, 0.86, 0.6688], ["O", 0.8508, 0.3203, 0.4395], ["Ca", 0.1156, 0.3749, 0.5437], ["Al", 0.0125, 0.3191, 0.7584], ["Ca", 0.3386, 0.0237, 0.9091], ["O", 0.5791, 0.7085, 0.9565], ["O", 0.5693, 0.4136, 0.8219], ["O", 0.027, 0.1744, 0.5807], ["Al", 0.0681, 0.7028, 0.8926], ["O", 0.1581, 0.2315, 0.7721], ["Al", 0.3071, 0.2554, 0.7456], ["O", 0.0316, 0.7254, 0.9436], ["O", 0.3062, 0.1789, 0.4764], ["O", 0.3898, 0.276, 0.7938], ["O", 0.9314, 0.967, 0.5365], ["O", 0.2534, 0.8138, 0.8104], ["O", 0.4224, 0.2007, 0.9499], ["Al", 0.2439, 0.7061, 0.6781], ["Al", 0.2866, 0.3022, 0.8375], ["O", 0.927, 0.4793, 0.5714], ["Ca", 0.3258, 0.4099, 0.6456], ["O", 0.5927, 0.5157, 0.684], ["Al", 0.9696, 0.19, 0.9024], ["Al", 0.5814, 0.5609, 0.9374], ["O", 0.506, 0.7359, 0.5188], ["Al", 0.3109, 0.0258, 0.4908], ["O", 0.7247, 0.617, 0.8131], ["O", 0.98, 0.515, 0.4853], ["O", 0.5808, 0.5612, 0.883], ["O", 0.9988, 0.3566, 0.9024], ["Ca", 0.6018, 0.8289, 0.8998], ["O", 0.5482, 0.5652, 0.759], ["O", 0.0125, 0.2157, 0.5008], ["Ca", 0.7484, 0.2146, 0.695], ["O", 0.4223, 0.3899, 0.4502], ["O", 0.7257, 0.8214, 0.4714], ["Al", 0.0866, 0.8134, 0.8076], ["Al", 0.5621, 0.9752, 0.7566], ["Al", 0.564, 0.2681, 0.7934], ["O", 0.2221, 0.6462, 0.8801], ["Al", 0.5162, 0.4422, 0.7246], ["O", 0.2077, 0.5532, 0.5302], ["O", 0.4471, 0.8632, 0.7484], ["O", 0.622, 0.0471, 0.8875], ["O", 0.7484, 0.346, 0.6252], ["Al", 0.4446, 0.3378, 0.9237], ["O", 0.9044, 0.806, 0.805], ["O", 0.7232, 0.4887, 0.9493], ["O", 0.0292, 0.1637, 0.9553], ["O", 0.4571, 0.4663, 0.9572], ["O", 0.5837, 0.2222, 0.5733], ["Ca", 0.839, 0.7641, 0.5769], ["O", 0.5113, 0.4802, 0.6048], ["Al", 0.5181, 0.8816, 0.5428], ["Al", 0.5891, 0.5913, 0.6363], ["O", 0.3672, 0.38, 0.7176], ["O", 0.6169, 0.326, 0.7449], ["O", 0.1578, 0.413, 0.8449], ["O", 0.9197, 0.8145, 0.6475], ["Ca", 0.8001, 0.1582, 0.5891], ["O", 0.4069, 0.8511, 0.8834], ["O", 0.934, 0.5298, 0.6579], ["O", 0.4422, 0.0186, 0.5234], ["Al", 0.9295, 0.9586, 0.6718], ["O", 0.9021, 0.3478, 0.7163], ["Al", 0.0456, 0.8688, 0.5023], ["O", 0.0061, 0.7387, 0.5315], ["Ca", 0.772, 0.4885, 0.7567], ["O", 0.6827, 0.9094, 0.5448], ["Al", 0.0074, 0.0293, 0.7458], ["O", 0.618, 0.6185, 0.4467], ["O", 0.2887, 0.6123, 0.6383], ["O", 0.7537, 0.6219, 0.5253], ["O", 0.0023, 0.1801, 0.8459], ["O", 0.1087, 0.3218, 0.6551], ["O", 0.7769, 0.3524, 0.5174], ["O", 0.8214, 0.0316, 0.8296], ["O", 0.928, 0.3699, 0.8029], ["O", 0.7691, 0.1133, 0.4959], ["O", 0.0873, 0.9817, 0.7904], ["O", 0.2571, 0.2932, 0.588], ["Al", 0.6658, 0.1652, 0.9214], ["Ca", 0.3622, 0.6347, 0.5687], ["Al", 0.1286, 0.1211, 0.8169], ["Al", 0.8688, 0.1943, 0.8138], ["O", 0.0979, 0.4491, 0.7324], ["O", 0.8963, 0.929, 0.7264], ["Al", 0.8597, 0.2455, 0.4891], ["O", 0.4048, 0.9002, 0.9764], ["O", 0.5051, 0.2589, 0.6531], ["O", 0.079, 0.6695, 0.7843], ["Al", 0.587, 0.3342, 0.6121], ["Al", 0.9315, 0.6835, 0.6791], ["Ca", 0.5949, 0.7221, 0.717], ["Al", 0.9783, 0.4333, 0.8529], ["Al", 0.0393, 0.0922, 0.5342], ["O", 0.711, 0.232, 0.8233], ["O", 0.8089, 0.4339, 0.8732], ["Al", 0.1427, 0.2136, 0.6165], ["O", 0.4169, 0.8468, 0.5839], ["O", 0.0816, 0.0166, 0.6968], ["O", 0.8468, 0.079, 0.6518], ["Al", 0.9021, 0.9198, 0.8609], ["O", 0.2489, 0.1488, 0.8508], ["O", 0.0538, 0.8375, 0.8618], ["O", 0.9037, 0.9233, 0.9806], ["Al", 0.3291, 0.7475, 0.8542], ["Al", 0.8479, 0.3887, 0.9257], ["O", 0.1601, 0.991, 0.5128], ["Al", 0.0949, 0.6313, 0.5047], ["O", 0.8957, 0.3789, 0.9801], ["Al", 0.4314, 0.8579, 0.6371], ["Al", 0.4782, 0.1245, 0.6821], ["O", 0.0885, 0.6807, 0.6956], ["O", 0.3578, 0.9285, 0.4476]]}, "definitions": "The barrier for holes is the channel's valence edge less the insulator's, and that for electrons is the insulator's conduction edge less the channel's. By our own rule, the glass's valence edge passes over one filled level for every 20 anions, which in oxides usually puts it 0.2 to 0.7 eV under the highest, and with nitrogen can put it further. Its conduction edge passes over up to as many empty levels that are spread over fewer than ten atoms.", "run_times": ["r²SCAN and HSE06 on the channel's crystal in our DFT code (8 atoms): 15 s on 16 vCPUs (AMD EPYC).", "melt, quench and vibrations of the glass with PET-MAD, 6 runs (120 atoms): 2,624 to 3,227 s each on 4 vCPUs (AMD EPYC).", "r²SCAN relaxation of the glass in our DFT code, 6 runs (120 atoms): 98 to 275 s each on 16 vCPUs (AMD EPYC).", "levels of the glass in our DFT code, once with HSE06 and twice with dielectric-dependent PBE0, 6 runs (120 atoms): 168 to 495 s each on 16 vCPUs (AMD EPYC, Intel Xeon).", "melt and quench of the insulator on the channel with PET-MAD, 10 runs (244 atoms): 553 to 1,349 s each on 16 vCPUs (AMD EPYC, Intel Xeon).", "r²SCAN relaxation of the stack in our DFT code, 10 runs (244 atoms): 131 to 268 s each on 16 vCPUs (AMD EPYC, Intel Xeon)."]}